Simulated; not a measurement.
{"formula": "CaAu2In2", "space_group": "Pnma", "property": "Mössbauer parameters", "of": {"nucleus": "197Au"}, "method": {"name": "r²SCAN", "program": "dft", "known_error": "Those of linear gold(I) were 11 to 38% too small, and those of square-planar gold(III) up to 1.9 mm/s off, most of all where the measured one is near zero."}, "notes": ["Spin–orbit coupling is left out, which can move the gradients at and beside Au and In. In our tests it moved some heavy elements' by next to nothing, and Bi's in Bi₂Se₃ by over half.", "The line was fitted to shifts from −1.47 to +2.45 mm/s, so one outside that range may be further off."], "values": {"sites": {"Au1": {"isomer_shift_mm_per_s": null, "quadrupole_splitting_mm_per_s": 1.28, "Vzz_1e21_V_per_m2": 11.0, "asymmetry": 0.8, "Vzz_axis": "at 88° to its shortest bond (to In)"}, "Au2": {"isomer_shift_mm_per_s": null, "quadrupole_splitting_mm_per_s": 3.52, "Vzz_1e21_V_per_m2": 32.9, "asymmetry": 0.23, "Vzz_axis": "at 82° to its shortest bond (to In)"}}}, "structure": {"cell": {"a": 8.396, "b": 4.575, "c": 12.261}, "sites": [["Ca", "4c", 0.1996, 0.25, 0.1676], ["Au", "4c", 0.0088, 0.25, 0.6705], ["Au", "4c", 0.4031, 0.25, 0.4881], ["In", "4c", 0.088, 0.25, 0.4417], ["In", "4c", 0.1648, 0.25, 0.8618]], "relaxed_in": "r²SCAN", "starting_structure": "a guess, made by putting other elements into another crystal's structure, and relaxing or resizing it with learned potentials"}, "ground_state": {"method": "r²SCAN", "program": "dft", "energy_above_hull_meV_per_atom": 10, "magnetic_order": "none"}, "notes_on_the_results": {"notes": ["The parameters are for atoms at rest. Velocities are for the γ ray of 77.3 keV. The splitting has the sign of eQVzz, for the ground level's tabulated quadrupole moment Q of +547 mb (Stone, IAEA, INDC(NDS)-0833, 2021). A site's number counts its element's sites in the structure's order.", "At Au1 the isomer shift comes out as +3.95 mm/s.", "At Au2 the isomer shift comes out as +3.88 mm/s.", "By Löwdin's projections in the DFT code, Au1's d orbitals hold 9.65 electrons, and dxy + dx²−y² − (dxz + dyz)/2 − dz² is −0.03, with z along the axis of Vzz; Au2's d orbitals hold 9.66 electrons, and dxy + dx²−y² − (dxz + dyz)/2 − dz² is −0.06, with z along the axis of Vzz. These counts move charge from anions to cations, so they compare only between sites with like neighbours, and to about 0.03 electron. A positive imbalance makes Vzz more positive, but uneven p orbitals, which aren't counted, often outweigh it.", "The isomer shift is against a source in Pt, from the density at the nucleus by a straight line that is fitted to the measured shifts of 12 sites. It misses those by nearly a fifth of their range, so the shift isn't given as a value."]}, "run_times": {"this_property": ["r²SCAN single point with electric field gradients (20 atoms, 396 k-points): 4.5 min on 4 vCPUs (Intel Xeon).", "r²SCAN single point with electric field gradients on a coarser k-mesh as a check (20 atoms, 192 k-points): 2.1 min on 4 vCPUs (Intel Xeon).", "r²SCAN single point (20 atoms, 192 k-points): 32 s on 16 vCPUs (AMD EPYC).", "Together these used 35 vCPU-minutes."]}}